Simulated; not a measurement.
{"series": "Permittivity and gap: rutile TiO₂ with 1 Dy for Ti in 16 formula units, made neutral, in the lowest arrangement found, stress-free", "what_changes": "what makes it neutral", "about": "These values are gathered from the members' own records, and the series may have further members that aren't given here. A pair of members is compared in the methods that have both. The methods disagree on it if two put it in opposite orders, each by more than any stated margin, and it's otherwise too close to tell if one is within that margin. Signs are counted likewise. A percentage is null where the mean size is within the margin. Agreement between methods doesn't show that they're right.", "quantities": [{"quantity": "1000 over the mean static permittivity", "methods_and_checks": ["DFT in VASP at 0 K, in small ordered cells, from structures that the learned potential PET-MAD proposed. Each functional has its own relaxations. A ferroelectric cell's permittivity is that of one frozen domain. So a dopant or strain that makes it more polar can lower it here, and yet raise it at room temperature, by bringing the Curie point nearer. No such permittivity has a check against measurements. Of the checks against measurements that bear on such cells, r²SCAN+rVV10 passed 1 and missed 3, as the members' records say. It missed the check of changes with doping and alloying. A doped cell is one arrangement in one shape of cell, either of which can decide the sign of a change. Undoped rutile TiO₂ is much too soft here. Its permittivity in r²SCAN+rVV10 is about 270 along a and 440 along c, against a measured 90 and 167 at room temperature, and 115 and 251 at 4 K (Samara and Peercy). So it probably turns polar too readily with strain or dopants. In PBEsol even the stress-free crystal distorts, by its vibration at (½, ½, ¼), which the real one doesn't."], "agreement": {"margin": 0.3, "all methods": {"on_each_pair's_order": {"agree": 2, "disagree": 0, "too_close_to_tell": 1}}}}, {"quantity": "the permittivity between fields of ±1 MV/cm along the most polarisable axis", "methods_and_checks": ["DFT in VASP at 0 K, in small ordered cells, from structures that the learned potential PET-MAD proposed. Each functional has its own relaxations. Of the checks against measurements that bear on such cells, r²SCAN+rVV10 passed none and missed 1, as the members' records say. A doped cell is one arrangement in one shape of cell, either of which can decide the sign of a change."], "agreement": {"margin": 6.7, "all methods": {"on_each_pair's_order": {"agree": 1, "disagree": 1, "too_close_to_tell": 1}}}}, {"quantity": "the gap, in eV", "methods_and_checks": ["DFT in VASP at 0 K, in small ordered cells, from structures that the learned potential PET-MAD proposed. Each functional has its own relaxations, but for the hybrids and any G₀W₀, which are on the r²SCAN+rVV10 structures. Of the checks against measurements that bear on such cells, HSE06 passed 1 and missed none, as the members' records say. A doped cell is one arrangement in one shape of cell, either of which can decide the sign of a change."], "agreement": {"margin": 0.02, "all methods": {"on_each_pair's_order": {"agree": 2, "disagree": 0, "too_close_to_tell": 1}}}}]}